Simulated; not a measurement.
{"formula": "TiO2", "space_group": "Pbca", "property": "point defect", "of": {"defect": "S on O's site", "site": ["O", "8c", 0.1829, 0.5103, 0.3511]}, "method": {"name": "r²SCAN supercell at one k-point, searched from several starting structures in PBEsol, relaxed in VASP, given its energies by single points in our DFT code, corrected for its size, and set against HSE06's band edges", "program": "VASP 6.6.1 for the supercells' structures, with our DFT code for their energies, our DFT code for the band edges and the permittivity, and pydefect 0.10.1 for the correction", "known_error": "This sort of defect wasn't checked systematically, but donors' levels deeper than 0.1 eV were 0.4 eV from measured ones on average, and anion vacancies' 0.6 eV; formation energies were 0.5 eV off for Schottky and Frenkel pairs, nearly all in halides, and a like calculation of neutral oxygen vacancies was 0.8 eV off. All those tests but the oxygen vacancies' had VASP's energies for the supercells, and not our DFT code's. The cells weren't relaxed again in our DFT code, which would usually change the energies only slightly."}, "notes": ["The remaining notes are on the crystal's structure and ground state.", "The gap in r²SCAN is typically 20 to 30% too narrow, by our tests."], "caution": "Some of these results are doubtful; see the notes after them.", "structure": {"cell": {"a": 5.135, "b": 9.189, "c": 5.454}, "sites": [["Ti", "8c", 0.1382, 0.129, 0.0944], ["O", "8c", 0.0353, 0.7302, 0.11], ["O", "8c", 0.1829, 0.5103, 0.3511]], "relaxed_in": "r²SCAN", "starting_structure": "a measured one from the Crystallography Open Database"}, "values": {"host_band_gap_eV": 3.87, "stable_charges": [4, 0], "further_charges_may_be_stable": true, "transition_levels": [{"charges": "+4/0", "above_valence_band_eV": 2.4, "below_conduction_band_eV": 1.47}], "formation_energy_with_fermi_level_at_valence_band_top_eV": {"+4": null, "+2": -2.29, "+1": 0.31, "0": 2.1}, "formation_energy_with_fermi_level_in_mid_gap_eV": null, "growth_for_these_energies": {"favours_the_defect": "most", "chemical_potentials_from_elements_at_0_K_eV": {"S": -0.77, "O": -3.5}, "in_equilibrium_with": ["solid TiS₂ from the Materials Project"]}}, "ground_state": {"method": "r²SCAN", "program": "our DFT code", "energy_above_hull_meV_per_atom": 0, "magnetic_order": "none"}, "notes_on_the_results": {"notes": ["Charges from +4 to −2 were calculated, in a supercell of 96 atoms whose images lie 10.7 Å apart. There, at one mean-value k-point, away from Γ, VASP relaxed 21 defect structures with PBEsol, and then, with r²SCAN, the best at each charge that the defect held. A relaxation stops, often at its first step in the second functional, once it is predicted to gain under 4 meV more in the first or 8 meV in the second, and that gain is counted. One that runs out of steps may have up to 50 meV left. The size correction (after Kumagai and Oba) uses a static permittivity of 51 to 78 by axis. Of two sites it is on the one that is lowest at a charge of 0, by 0.07 eV in PBEsol. Its other charges were started only there, and on another site its levels may differ.", "Aligned by the mean electrostatic potential, HSE06's valence-band top lies 0.63 eV below r²SCAN's, and its conduction-band bottom 0.51 eV above r²SCAN's, whose gap is 2.72 eV with the supercell's settings. Unless it is said below, a deep level stays put while those edges move, so its depth changes by that edge's shift.", "The formation energies and levels are from single points in our DFT code with r²SCAN, at the same k-point, on the structures that VASP relaxed: the perfect cell's and the defect's at charges of +4, +3, +2, +1 and 0. The elements' energies are our DFT code's too, as the chemical potentials are. The structures, the spins and the orbitals that decide which states count are VASP's. So are r²SCAN's own gap and band edges above.", "The level (+4/0) takes more than one electron at once (negative U), and there the charge +3 lies 1.19 eV higher, +2 lies 0.41 eV higher and +1 lies 0.61 eV higher.", "At a charge of 0, it has 3 Ti at 2.23 to 2.30 Å, where O had 3 Ti at 1.86 to 2.00 Å, and lies 0.4 Å off the site. At a charge of +4, it has 2 O at 1.58 Å, where O had 3 Ti at 1.86 to 2.00 Å (of which 3 Ti are now 2.45 to 3.16 Å away), and lies 1.2 Å off the site, and one Ti atom has moved 1.2 Å away from the defect's site.", "At a charge of +2 it or the atoms near it can rearrange, but the best such structure that was found misses being stable by 0.41 eV where it comes nearest: it has 1 O at 1.64 Å, where O had 3 Ti at 1.86 to 2.00 Å (of which 3 Ti are now 2.38 to 2.41 Å away), and lies 0.9 Å off the site.", "With the Fermi level at the valence-band top, the formation energy is −3.91 eV at a charge of +3. By these runs that charge is never stable.", "O₂ is taken as no richer than at 1000 K and 1 bar, and all else is at 0 K. With the Fermi level near enough to the valence-band top its energy is below zero, so it would form until it had pushed the Fermi level back.", "No charge more positive than +4 was calculated, though it may reach one, so a level may be missing, and the formation energy too high. An electron that might trap itself beside it wasn't sought. Only the nearest neighbours are listed, so longer bonds may be left out. In such a compound of Ti, HSE06's gap may be too wide as well as too narrow, and the levels' depths err with it. The edges' error also passes into the formation energies of charged states, and of those with a shallow or localised carrier.", "Another form of this crystal is 5 meV per atom lower, so this one may be unstable to a distortion that this supercell can't hold.", "With two or more holes, this defect may have a lower structure than the search found, since the atoms around it can then bond or move in more ways than were tried. So the values that this is likeliest to change aren't given, and the others are for the structures that were found."]}, "run_times": {"this_property": ["Our DFT code, r²SCAN single point, 7 runs: from 10 s (24 atoms, 36 k-points) to 55 s (96 atoms, 1 k-point, spin-polarised, charged cell) on 4 vCPUs, summing to 3.8 min.", "Our DFT code, HSE06 single point with band energies (24 atoms, 54 k-points, bands at 1 k-point): 77 s on 16 vCPUs (AMD EPYC).", "Our DFT code, r²SCAN single point with band energies (24 atoms, 72 k-points, bands at 4 k-points): 15 s on 4 vCPUs (AMD EPYC).", "Our DFT code, r²SCAN DFPT Γ-point phonons, permittivity and Born charges with their ground state (24 atoms, 72 k-points, further k-points of its own for the field's response): 79 s on 16 vCPUs (AMD EPYC).", "pydefect, finite-size charge corrections, 23 runs: 2 to 4 s each on 4 vCPUs, summing to 57 s.", "Its runs, timed or not, include those on the perfect crystal, and any on an element, but not those behind its hull of competing phases."]}}